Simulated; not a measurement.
{"material": "amorphous Si₉₀Zr₁₀ oxide", "family": "silicate glasses and oxynitrides", "design": {"base": "Si", "second": "Zr", "second_percent": 10, "third": null, "third_percent": 0, "fourth": null, "fourth_percent": 0, "nitrogen": 0}, "nominal_atomic_percent": {"O": 66.67, "Si": 30.0, "Zr": 3.33}, "method": "The learned potential PET-MAD-S 1.6 cooled 6 melts of about 100 atoms (starting temperature 4300 to 4500 K) at 95 to 99 K/ps, with its pressure corrected to DFT's, to 45% of their starting temperature, and then to 300 K in a few ps. r²SCAN+rVV10 then relaxed each glass's atoms and volume at 0 K. Springs kept the hot anions from pairing. So fast a quench leaves more disorder than a real glass has, and the composition may really crystallise or unmix. VASP then calculated the cells in r²SCAN+rVV10 at one k-point, without spin. A cell counts as relaxed if no force is over 0.15 eV/Å. A learned potential proposes how the ions follow a strain or a field, and directions in which it slides are pinned. That can leave one cell's modulus a fifth too high. The moduli are Voigt's averages, an upper bound. Neighbours are counted within 1.32 times the cation's usual distance to its three nearest anions, and their means are over the cations. The mean bond length averages each kind of bond's median. The formation energy is from the elements' crystals and molecules, whose runs had their own cutoff and k-meshes, with no correction. The electrons' responses are plain r²SCAN's. The spectrum is of independent electrons on a finer mesh, with the empty bands raised by HSE06's shift. Tauc's line is fitted where α is 30,000 to 100,000 per cm, and no gap is given where it ends well below the cells' lowest transitions. The index is at 633 nm, from ε∞ in a finite field, with that spectrum's dispersion.", "check_against_measurements": {"summary": "Against measurements on dense films and bulk glasses of oxides and oxynitrides, this method's mean error, and its root-mean-square error in a change, were: density 1% low and 5% (45 cases); Young's modulus 18% low and 21% (29 cases); index 1% high and 3% (34 cases); dielectric constant κ 3% low and 37% (76 cases); Tauc gap 13% low and 23% (31 cases, and 1 with no value). Over amorphous materials of all sorts, they were 1% high and 2% for 50 bond lengths, and 1% high and 13% for 53 coordination numbers. No formation energy or thermal conductivity was compared.", "properties": {"density": {"bar": "met", "least_change_taken_as_resolved": "12%"}, "Young's modulus": {"bar": "missed, with an error in a change of 21% (23% among films), against a bar of 11% and 64% for predicting no change", "least_change_taken_as_resolved": "26%"}, "refractive index": {"bar": "missed, with an error in a change of 4.1% among films, against a bar of 3.5% and 19% for predicting no change", "least_change_taken_as_resolved": "7%"}, "dielectric constant κ": {"bar": "missed, with an error in a change of 37% (45% among films), against a bar of 15% and 90% for predicting no change", "least_change_taken_as_resolved": "57%"}, "Tauc gap": {"bar": "missed, with an error in a change of 23%, against a bar of 9% and 39% for predicting no change", "least_change_taken_as_resolved": "26%"}, "mean bond length": {"bar": "missed, with an error in a change of 2.7% among films, against a bar of 2% and 22% for predicting no change", "least_change_taken_as_resolved": "4%"}, "mean coordination number": {"bar": "missed, with an error in a change of 13% (15% among films), against a bar of 10% and 69% for predicting no change", "least_change_taken_as_resolved": "17%"}}}, "density_g_per_cm3": {"mean": 2.489, "standard_error": 0.048, "cells": 6}, "youngs_modulus_gpa": {"mean": 67.34, "standard_error": 1.244, "cells": 5}, "refractive_index": {"mean": 1.516, "standard_error": 0.015, "cells": 4}, "static_dielectric_constant": {"mean": 4.419, "standard_error": 0.166, "cells": 4}, "tauc_gap_ev": {"mean": 5.88, "standard_error": 0.394, "cells": 4}, "mean_coordination": {"mean": 4.135, "standard_error": 0.01, "cells": 6}, "mean_bond_length_angstrom": {"mean": 1.674, "standard_error": 0.005, "cells": 6}, "formation_energy_ev_per_atom": {"mean": -3.021, "standard_error": 0.003, "cells": 6}, "reuss_lower_bound_on_youngs_modulus_gpa": 60.592, "neighbours": {"O": {"Si": {"number": 1.8, "median_distance_angstrom": 1.621}, "Zr": {"number": 0.268, "median_distance_angstrom": 2.031}}, "Si": {"O": {"number": 4.0, "median_distance_angstrom": 1.621}}, "Zr": {"O": {"number": 5.35, "median_distance_angstrom": 2.031}}}, "spectrum": {"note": "Near and below the gap it includes the defect states that so fast a quench leaves.", "photon_energy_ev": [4.9, 5.4, 5.9, 6.4, 6.9, 7.4, 7.9, 8.4, 8.9], "epsilon_2": [0.0, 0.0, 0.003, 0.02, 0.23, 0.391, 0.713, 0.657, 0.658]}, "notes_on_the_results": {"remarks": ["Cell 5 gave no elastic constants. They came out unstable, which this method's noise can cause.", "HSE06's highest filled and lowest empty levels at Γ, which may be a defect's, lie 6.67, 5.84, 6.34, 6.84 eV apart in the cells. It puts the six levels on each side of the gap 1.23 eV further apart, on average, than r²SCAN does.", "Tauc's line is fitted to the cells' mean r²SCAN spectrum of independent electrons, raised by that much, where α is 30,000 to 100,000 cm⁻¹. α first reaches 10,000 cm⁻¹ at 6.65 eV and 100,000 cm⁻¹ at 7.50 eV.", "The cells' own indices are 1.499, 1.547, 1.535, 1.483, and those cells' mean density is 2.459 g/cm³."]}, "run_times": ["melt and quench on the learned potential PET-MAD-S 1.6 (with VASP's single points, to correct its pressure), 6 runs (99 to 102 atoms): 3,942 to 9,111 s each on 4 vCPUs (AMD EPYC, Intel Xeon).", "r²SCAN+rVV10 relaxation in VASP, 6 runs (99 to 102 atoms): 442 to 699 s each on 16 vCPUs (AMD EPYC).", "r²SCAN response to a field in VASP, 4 runs (99 to 102 atoms): 837 to 3,121 s each on 16 vCPUs (AMD EPYC, Intel Xeon).", "r²SCAN response to a field in VASP (again, by damped steps, as the Born charges had missed their sum rule), 3 runs (99 to 102 atoms): 1,271 to 3,292 s each on 16 vCPUs (AMD EPYC, Intel Xeon).", "r²SCAN+rVV10 force constants in VASP, 4 runs (99 to 102 atoms): 441 to 1,039 s each on 16 vCPUs (AMD EPYC, Intel Xeon).", "r²SCAN+rVV10 elastic constants in VASP, 5 runs (99 to 102 atoms): 567 to 1,328 s each on 16 vCPUs (AMD EPYC, Intel Xeon).", "HSE06 levels in VASP, 4 runs (99 to 102 atoms): 142 to 227 s each on 16 vCPUs (AMD EPYC, Intel Xeon).", "r²SCAN optical spectrum in VASP, 4 runs (99 to 102 atoms): 474 to 664 s each on 16 vCPUs (AMD EPYC, Intel Xeon).", "r²SCAN+rVV10 elastic constants in VASP, with no result: 764 s on 16 vCPUs (AMD EPYC)."]}